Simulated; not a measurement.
{"formula": "Y2WCrC3", "space_group": "Cm", "property": "relaxed structure and formation energy", "method": {"name": "r²SCAN", "program": "dft", "known_error": "On magnetic metals in our tests, it missed measured formation enthalpies by 0.08 eV per atom and volumes by 2% on average. Its competing phases and elements may have used any of our builds. Put on one zero, their energies agreed within 0.13 meV per atom in nine of ten, but about one magnetic run in fifty ended in another state."}, "notes": ["A learned potential took the relaxation's first steps, and DFT finished it. No distortion of lower symmetry was looked for, except any that an order of spins or orbitals brings, so the crystal may be unstable against one.", "The values with spin–orbit coupling rest on a further run, with no atom moved and the spins started along c. All the others leave it out.", "The hull is built from a list of measured and predicted phases of these elements, in the same method. Most of those were relaxed by a learned potential and then loosely by DFT, which in a few left the potential's cell as it was.", "In our tests the cohesive energies of 22 transition metals missed by 0.4 eV per atom on average, and a compound carries its elements' errors in proportion.", "The states at the Fermi level are averaged over about 0.1 eV.", "A label such as Y1 counts that element's sites, in the structure's order.", "Our list of phases has no other structure of this formula, so none was compared.", "r²SCAN puts the magnetic metals Cr, Fe and Co too low in energy beside many of their compounds, so one that has been made can seem unstable, most of all where that element is among its competing phases. In our tests, the formation energies of CoSb, Co₂P, Zr₂Co, HfCo₂, FeGe, FeSi and Cr₃Si lay about 0.1 to 0.2 eV per atom above measured ones, but those of Pt's alloys with Cr or Fe (CrPt₃, FePt, FePt₃ and Fe₃Pt) lay about as far below.", "r²SCAN can give a metal moments that are too large, or that the real one lacks, and can choose the wrong order."], "structure": {"cell": {"a": 10.912, "b": 3.397, "c": 5.625, "beta": 106.48}, "sites": [["Y", "2a", 0, 0, 0], ["Y", "2a", 0.2162, 0, 0.64], ["W", "2a", 0.4524, 0, 0.4389], ["Cr", "2a", 0.7608, 0, 0.2056], ["C", "2a", 0.3191, 0, 0.0892], ["C", "2a", 0.6092, 0, 0.3172], ["C", "2a", 0.8792, 0, 0.5588]], "relaxed_in": "r²SCAN", "before_relaxation": {"source": "a calculated one from the Open Quantum Materials Database", "space_group": "Cm", "cell": {"a": 10.97, "b": 3.368, "c": 5.648, "beta": 106.52}, "sites": [["Y", "2a", 0, 0, 0], ["Y", "2a", 0.2198, 0, 0.6449], ["W", "2a", 0.4563, 0, 0.4417], ["Cr", "2a", 0.7628, 0, 0.2085], ["C", "2a", 0.3259, 0, 0.0903], ["C", "2a", 0.614, 0, 0.3174], ["C", "2a", 0.8787, 0, 0.562]]}}, "values": {"formation_energy_eV_per_atom": -0.355, "energy_above_hull_meV_per_atom": 40, "cohesive_energy_eV_per_atom": 6.43, "band_gap_eV": 0.0, "states_at_fermi_level_per_eV_per_atom": 0.42, "unenhanced_sommerfeld_coefficient_mJ_per_K2_per_mol_of_atoms": 1.0, "density_g_per_cm3": 7.47, "volume_Å3_per_atom": 14.28, "magnetic_order": "ferromagnetic", "kind_of_order_is_decided_in_this_method": true, "net_moment_μB_per_formula_unit": 0.92, "formation_energy_with_spin_orbit_eV_per_atom": -0.348, "band_gap_with_spin_orbit_eV": 0.0, "states_at_fermi_level_with_spin_orbit_per_eV_per_atom": 0.42, "dimensions_of_bonding": 3, "is_polar": true, "nearest_neighbours_Å": {"Cr–C": 1.93, "W–C": 2.02, "Y–C": 2.46}, "neighbours": {"Y1": "5 C (1 at 2.46, 2 at 2.51 and 2 at 2.76 Å), 3 Cr (1 at 3.14 and 2 at 3.23 Å), 4 W (2 at 3.16 and 2 at 3.49 Å) and 6 Y at 3.40 to 3.70 Å [1 more C at 3.37 Å]", "Y2": "5 C (1 at 2.46, 2 at 2.52 and 2 at 2.59 Å), 3 W (1 at 3.09 and 2 at 3.26 Å), 2 Cr at 3.12 Å and 6 Y at 3.40 to 3.70 Å [2 more Cr at 3.52 Å]", "W": "4 C (1 at 2.02, 2 at 2.07 and 1 at 2.09 Å), 2 Cr at 2.72 Å, 7 Y at 3.09 to 3.49 Å and 2 W at 3.40 Å", "Cr": "4 C (1 at 1.93, 2 at 1.99 and 1 at 2.04 Å), 2 W at 2.72 Å and 5 Y (2 at 3.12, 1 at 3.14 and 2 at 3.23 Å)", "C1": "2 Cr at 1.99 Å, 1 W at 2.09 Å and 3 Y (1 at 2.46 and 2 at 2.76 Å)", "C2": "1 Cr at 1.93 Å, 1 W at 2.02 Å (Cr–C–W 179°) and 4 Y (2 at 2.51 and 2 at 2.52 Å)", "C3": "1 Cr at 2.04 Å, 2 W at 2.07 Å and 3 Y (1 at 2.46 and 2 at 2.59 Å)"}, "shortest_distances_of_other_pairs_Å": {"Cr–Cr": 3.4}, "lowest_mixture_of_other_formulas": [{"formula": "Y5W2C7", "space_group": "Cmmm", "share_of_atoms": 0.625, "formation_energy_eV_per_atom": -0.481, "structure_is_by_analogy": true}, {"formula": "Y2W2C3", "space_group": "C2/m", "share_of_atoms": 0.188, "formation_energy_eV_per_atom": -0.426, "structure_is_from": "OQMD"}, {"formula": "Cr", "share_of_atoms": 0.107}, {"formula": "YCr4C4", "space_group": "I4/m", "share_of_atoms": 0.08, "formation_energy_eV_per_atom": -0.18, "structure_is_by_analogy": true}], "energy_above_that_mixture_meV_per_atom": 40}, "notes_on_the_results": {"notes": ["Through its 5 C, Y1 shares edges with 5 Y, 2 W and 1 Cr, and corners with 2 Y (Y–C–Y 179°), 2 W and 5 Cr. Through its 5 C, Y2 shares edges with 5 Y, 1 W and 2 Cr, and corners with 2 Y (Y–C–Y 179°), 5 W and 2 Cr. Through its 4 C, W shares edges with 3 Y and 2 Cr, and corners with 7 Y, 2 W (W–C–W 110°) and 1 Cr. Through its 4 C, Cr shares edges with 3 Y and 2 W, and corners with 7 Y, 1 W and 2 Cr (Cr–C–Cr 117°).", "The formation energy is relative to hcp Y (ferromagnetic in r²SCAN, unlike the real metal; the moments lower that metal by about 40 meV per Y atom), bcc W, antiferromagnetic bcc Cr and graphite."]}, "run_times": {"relaxation_and_ground_state": ["The learned potential PET-OMat, first guess at the structure, which DFT may not use (7 atoms): 9 s on 4 vCPUs (AMD EPYC).", "r²SCAN single point, 3 runs (7 atoms): from 14 s (108 k-points, spin-polarised) to 62 s (432 k-points, spin-polarised, light settings) on 4 vCPUs (Intel Xeon), summing to 1.8 min.", "r²SCAN single point, 23 runs: from 9 s (7 atoms, 512 k-points, spin-polarised, light settings) to 4.2 min (28 atoms, 256 k-points, spin-polarised) on 16 vCPUs (Intel Xeon), summing to 24 min.", "r²SCAN relaxation, 6 runs: from 12 s (7 atoms, 432 k-points, 8 steps) to 3.1 min (28 atoms, 120 k-points, spin-polarised, 6 steps) on 16 vCPUs (Intel Xeon), summing to 8.2 min.", "r²SCAN relaxation, 2 runs (14 atoms, 210 k-points, spin-polarised): 37 min (8 steps) and 41 min (9 steps) on 16 vCPUs (Intel Xeon).", "r²SCAN single point with band energies (7 atoms, 1,024 k-points, bands at 586 k-points, spin-polarised): 72 s on 16 vCPUs (Intel Xeon).", "r²SCAN single point with density of states (7 atoms, 225 k-points, 1,800-point k-mesh for the density of states, spin-polarised): 28 s on 16 vCPUs (Intel Xeon).", "r²SCAN+SOC single point with density of states (7 atoms, 225 k-points, 1,800-point k-mesh for the density of states): 1.8 min on 16 vCPUs (Intel Xeon).", "Together these used 30 vCPU-hours."]}}